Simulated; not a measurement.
{"formula": "Ca4SbAsO", "space_group": "I4mm", "property": "phonon spectrum", "method": {"name": "harmonic phonons by finite displacements in r²SCAN", "program": "The DFT code for the forces and phonopy 4.13 for the interpolation, with our own scripts for the force constants and sums", "known_error": "In our tests of r²SCAN on insulators without moments, the highest optical frequency at Γ, without any longitudinal shift, was typically 1.3% from the measured one (91 crystals) and the entropy at 298 K 1.2% (62), with nine in ten within about 6 and 4%, but one soft polar mode was 30% too low."}, "notes": ["The force constants are from frozen waves at 10 distinct wavevectors, on a superlattice that is at least 12 Å across.", "The LO–TO splitting is from Born charges and ε∞ found by perturbation theory with r²SCAN.", "The optical frequencies at Γ are without the shift of the longitudinal modes.", "The sums over the modes are given whether or not the crystal survives to each temperature, and leave out anharmonicity and thermal expansion.", "An instability between the calculated wavevectors could be missed, as could a weak one to a uniform strain.", "The Debye temperature is that of a Debye spectrum with the same mean frequency, and can lie far from the usual one, which rests on the sound waves.", "The dispersion's lines are in the reciprocal axes of the conventional cell, and run from Γ up to the wave that doubles the primitive cell. A point with * is interpolated, which is least sure for the lowest branches, and can make a real mode imaginary. At ζ = 0 the longitudinal modes have their shift for that direction.", "Wavevectors q are in the reciprocal axes of the conventional cell.", "The values leave out spin–orbit coupling.", "The remaining notes are on the crystal's structure and ground state.", "The gap in r²SCAN is typically 20 to 30% too narrow, by our tests.", "With spin–orbit coupling a gap in r²SCAN is usually too narrow, so it needn't be nearer the real one than the gap without."], "values": {"has_imaginary_modes": false, "highest_frequency_cm-1": 450, "optical_frequencies_at_gamma_cm-1": [91, 91, 112, 112, 132, 142, 142, 146, 150, 150, 154, 177, 247, 253, 253, 327, 378, 378], "highest_longitudinal_frequency_at_gamma_cm-1": 422, "frequencies_at_zone_boundary_cm-1": {"q = (0, 0, 1)": [49, 49, 76, 76, 93, 104, 113, 113, 143, 143, 146, 149, 149, 165, 200, 253, 253, 259, 366, 379, 379], "q = (1/2, 1/2, 0)": [79, 82, 96, 98, 102, 107, 110, 126, 128, 138, 153, 169, 182, 188, 196, 201, 271, 282, 362, 429, 430], "q = (1/2, 0, 1/2)": [81, 87, 91, 102, 104, 107, 119, 127, 131, 148, 159, 174, 192, 204, 215, 226, 228, 278, 309, 382, 450]}, "dispersion_cm-1": {"(ζ, 0, 0)": {"ζ = 0": [0, 0, 0, 91, 91, 112, 132, 132, 142, 142, 146, 150, 154, 177, 180, 247, 253, 266, 327, 378, 422], "ζ = 1/4*": [55, 56, 85, 95, 96, 109, 118, 132, 138, 139, 159, 164, 170, 182, 201, 239, 239, 283, 306, 380, 437], "ζ = 1/2": [83, 87, 92, 102, 103, 103, 123, 124, 131, 148, 157, 177, 192, 204, 215, 219, 233, 278, 309, 382, 450], "ζ = 3/4*": [64, 71, 81, 86, 105, 111, 114, 124, 136, 142, 151, 164, 171, 195, 197, 240, 242, 276, 317, 380, 427], "ζ = 1": [49, 49, 76, 76, 93, 104, 113, 113, 143, 143, 146, 149, 149, 165, 200, 253, 253, 259, 366, 379, 379]}, "(ζ, ζ, 0)": {"ζ = 0": [0, 0, 0, 91, 91, 112, 132, 132, 142, 142, 146, 150, 154, 177, 180, 247, 253, 266, 327, 378, 422], "ζ = 1/8*": [38, 41, 66, 93, 97, 108, 127, 135, 138, 144, 148, 160, 160, 176, 191, 242, 246, 277, 314, 384, 426], "ζ = 1/4": [69, 71, 92, 100, 102, 110, 125, 127, 134, 144, 149, 163, 174, 175, 226, 226, 238, 289, 305, 401, 433], "ζ = 3/8*": [81, 81, 97, 99, 104, 115, 116, 125, 125, 138, 150, 168, 178, 185, 204, 214, 262, 281, 341, 421, 433], "ζ = 1/2": [79, 82, 96, 98, 102, 107, 110, 126, 128, 138, 153, 169, 182, 188, 196, 201, 271, 282, 362, 429, 430]}, "(0, 0, ζ)": {"ζ = 0": [0, 0, 0, 91, 91, 112, 112, 139, 142, 142, 146, 150, 150, 154, 215, 253, 253, 256, 366, 378, 378], "ζ = 1/4*": [16, 16, 26, 89, 89, 112, 112, 138, 142, 142, 146, 150, 150, 154, 213, 253, 253, 256, 366, 378, 378], "ζ = 1/2": [31, 31, 52, 85, 85, 113, 113, 131, 142, 142, 146, 150, 150, 156, 209, 253, 253, 258, 366, 378, 378], "ζ = 3/4*": [44, 44, 76, 79, 79, 113, 113, 118, 143, 143, 146, 149, 149, 162, 203, 253, 253, 259, 366, 379, 379], "ζ = 1": [49, 49, 76, 76, 93, 104, 113, 113, 143, 143, 146, 149, 149, 165, 200, 253, 253, 259, 366, 379, 379]}}, "density_of_states": {"bin_width_cm-1": 25, "percent_of_modes": [0, 1, 3, 15, 15, 15, 11, 6, 7, 6, 2, 4, 3, 1, 0, 3, 2, 4, 0]}, "mean_frequency_cm-1": 184, "mean_frequency_by_element_cm-1": {"Ca": 177, "Sb": 103, "As": 126, "O": 347}, "debye_temperature_of_the_mean_frequency_K": 352, "widest_gap_cm-1": 12, "branch_groups": [{"branches": 19, "range_cm-1": [0, 366], "kinetic_energy_percent": {"Ca": 62, "Sb": 16, "As": 16}}, {"branches": 2, "range_cm-1": [378, 450], "kinetic_energy_percent": {"O": 87, "Ca": 13}}], "zero_point_energy_meV_per_atom": 34.1, "vibrational_free_energy_meV_per_atom": {"50 K": 34, "100 K": 30, "200 K": 12, "298 K": -17, "600 K": -147, "1000 K": -379}, "vibrational_entropy_J_per_K_mol_atoms": {"50 K": 3.1, "100 K": 10.7, "200 K": 23.5, "298 K": 32.4, "600 K": 49.1, "1000 K": 61.7}, "isochoric_heat_capacity_J_per_K_mol_atoms": {"50 K": 7.0, "100 K": 15.1, "200 K": 21.2, "298 K": 23.0, "600 K": 24.4, "1000 K": 24.8}, "isochoric_specific_heat_at_298_K_J_per_g_K": 0.432, "mean_on_site_force_constant_N_per_m": {"Ca": 87, "Sb": 84, "As": 77, "O": 122}, "rms_displacement_along_one_axis_at_298_K_Å": {"Ca": 0.103, "Sb": 0.088, "As": 0.093, "O": 0.093}, "rms_displacement_along_one_axis_at_0_K_Å": {"Ca": 0.054, "Sb": 0.038, "As": 0.044, "O": 0.06}, "rms_displacement_by_axis_at_298_K_Å": {"Ca": {"c": 0.104, "perpendicular to c": 0.103}, "Sb": {"c": 0.082, "perpendicular to c": 0.09}, "As": {"c": 0.087, "perpendicular to c": 0.096}, "O": {"c": 0.118, "perpendicular to c": 0.078}}}, "structure": {"cell": {"a": 4.594, "c": 16.121}, "sites": [["Ca", "2a", 0, 0, 0], ["Ca", "2a", 0, 0, 0.3458], ["Ca", "4b", 0, 0.5, 0.1581], ["Sb", "2a", 0, 0, 0.8026], ["As", "2a", 0, 0, 0.5286], ["O", "2a", 0, 0, 0.1462]], "relaxed_in": "r²SCAN", "starting_structure": "a calculated one, made by putting other elements into a structure from the Materials Project or the Crystallography Open Database and relaxing it with the learned potential PET-OMat"}, "ground_state": {"method": "r²SCAN", "program": "dft", "energy_above_hull_meV_per_atom": 1, "magnetic_order": "none"}, "notes_on_the_results": {"notes": ["The zone's boundary is listed only where a wave doubles the cell. The softest mode there has 41% of its kinetic energy on Sb, 34% on Ca and 21% on As, and moves the atoms mostly perpendicular to c."]}, "run_times": {"this_property": ["r²SCAN single point, 13 runs (7 atoms, 256 k-points): 26 to 50 s each on 4 vCPUs (Intel Xeon), summing to 8.8 min.", "r²SCAN single point, 71 runs: from 18 s (14 atoms, 128 k-points) to 87 s (28 atoms, 64 k-points) on 16 vCPUs (Intel Xeon), summing to 55 min.", "r²SCAN DFPT permittivity and Born charges with their ground state (7 atoms, 100 k-points, 600-point k-mesh for the density and further k-points of its own for the field's response): 2.2 min on 4 vCPUs (AMD EPYC).", "phonopy, phonon spectrum and thermal properties from given force constants (7 atoms): 2 s on 4 vCPUs (Intel Xeon).", "phonopy, phonon density of states from given force constants (7 atoms): 2 s on 4 vCPUs (Intel Xeon).", "phonopy, phonon dispersion from given force constants (7 atoms): 1 s on 4 vCPUs (Intel Xeon).", "Together these used 15 vCPU-hours."]}}